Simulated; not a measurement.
{"formula": "Ti3Rh", "space_group": "Pm-3n", "property": "Bader charges", "method": {"name": "r²SCAN, with Bader's analysis of the density", "program": "our DFT code", "known_error": "In our tests on over 100 crystals, our DFT code's and VASP's mean charges of an element differed by 0.01 e in the median, and by about 0.3 e at most, in perchlorates, where our DFT code's match a calculation with all the electrons."}, "notes": ["A Bader charge is not an oxidation state: in a salt it's usually smaller, and in an alloy it also counts how the atoms share the space.", "Our own script averages the atoms' charges, and gives any maximum of the density on a bond between two like atoms of a non-metal or metalloid to those atoms.", "Electrons between the atoms, as in an electride, count as an atom's unless the density has a maximum there."], "caution": "The crystal's structure or ground state is in some doubt; see the notes after the results.", "structure": {"cell": {"a": 5.01}, "sites": [["Ti", "6c", 0.25, 0, 0.5], ["Rh", "2a", 0, 0, 0]], "relaxed_in": "r²SCAN", "starting_structure": "a calculated one from the Alexandria database"}, "values": {"mean_charges_e": {"Ti": 0.83, "Rh": -2.5}, "mean_basin_volumes_Å3": {"Ti": 12.4, "Rh": 25.8}}, "ground_state": {"method": "r²SCAN", "program": "our DFT code", "energy_above_hull_meV_per_atom": 64, "magnetic_order": "ferrimagnetic", "kind_of_order_is_decided_in_this_method": false}, "notes_on_the_results": {"notes": ["The remaining notes are on the crystal's structure and ground state.", "Another structure of this formula, one built by analogy with a form of Ti₃Ru, in space group Immm, lies 40 meV per atom below the crystal.", "The magnetic order is undecided, since the lowest states are too close to rank with confidence. DFT often gives a metal weak moments that the real one lacks, so this one's may not be real."]}, "run_times": {"this_property": ["Our DFT code, r²SCAN single point with Bader charges (8 atoms, 686 k-points, spin-polarised): 73 s on 4 vCPUs (Intel Xeon)."]}}